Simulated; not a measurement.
{"formula": "NaPaGeO5", "space_group": "C2/c", "property": "band gap", "method": {"name": "HSE06, without phonons or spin–orbit coupling, but for the values that name the coupling", "program": "dft", "known_error": "In our three tests on gaps that end in an empty f level, HSE06 without spin–orbit coupling lay 0 to 1.1 eV above the measured optical gap."}, "notes": ["The change that spin–orbit coupling makes to the gap is from HSE06 made self-consistent with it.", "The remaining notes are on the crystal's structure and ground state.", "Few compounds of Pa have been made, so a missing competing phase is likelier than usual."], "values": {"band_gap_eV": 5.34, "gap_type": "direct", "valence_top_at": "Γ", "conduction_bottom_at": "Γ", "least_direct_gap_eV": 5.34, "band_gap_with_spin_orbit_eV": 5.04, "least_direct_gap_with_spin_orbit_eV": 5.04}, "structure": {"cell": {"a": 7.179, "b": 9.323, "c": 7.928, "beta": 114.03}, "sites": [["Na", "4e", 0, 0.3342, 0.25], ["Pa", "4a", 0, 0, 0], ["Ge", "4e", 0, 0.6778, 0.25], ["O", "4e", 0, 0.0832, 0.25], ["O", "8f", 0.1041, 0.2115, 0.631], ["O", "8f", 0.1806, 0.4382, 0.9057]], "relaxed_in": "r²SCAN", "starting_structure": "a calculated one from the Alexandria database"}, "ground_state": {"method": "r²SCAN", "program": "dft", "energy_above_hull_meV_per_atom": 39, "band_gap_eV": 3.7, "band_gap_with_spin_orbit_eV": 3.43, "magnetic_order": "none"}, "run_times": {"this_property": ["HSE06 single point with band energies, 2 runs (16 atoms): 39 s (18 k-points, bands at 1 k-point) and 44 s (24 k-points, bands at 2 k-points) on 16 vCPUs.", "HSE06+SOC single point with band energies (16 atoms, 18 k-points, bands at 1 k-point): 2.7 min on 16 vCPUs (AMD EPYC).", "Together these used 65 vCPU-minutes."]}}